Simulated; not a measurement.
{"material": "amorphous SiO₂/largely crystalline HfO₂ with an oxide layer of 75% Sc and 25% Mo", "family": "dipole layers between amorphous silica and largely crystalline hafnia", "design": {"dopant": "Sc", "codopant": "Mo", "share": 25}, "added_cations_1e14_per_cm2": {"Mo": 1.81, "Sc": 5.44}, "method": "Learned potentials made this structure. NEP89 quenched the two films, and PET-MAD relaxed them, and then, with every mass set to 25 u, melted the middle of the stack at 5000 K, held it at 3200 K for 4.5 ps, cooled it to 1400 K in 9 ps and then to 100 K, and relaxed it. r²SCAN at 500 eV (PAW, Γ point, dipole correction) then relaxed it for up to 12 steps, towards 0.12 eV/Å. Atoms tagged 0 stayed where the potentials put them, and those tagged 2 moved as one body. The undoped stacks' and crystalline oxides' values were calculated beforehand in the DFT code, with the same PAW files. A threshold shift is the vacuum step of a blank, which is the same stack with a layer of HfO₂, less this stack's.", "check_against_measurements": "This method missed its check: for six elements, differences between mean shifts were 0.32 V off, where 0.25 was allowed and predicting no change gives 0.44. That supports a large change's direction, and not its size. The other quantities are unchecked. No measured shift was compared for Mo. Measured with Sc alone, in other stacks: −0.05 V for a whole film of its oxide, with fixed charge taken out (Adachi et al., ECS Transactions 11(4), 157, 2007).", "limits": "There is no silicon channel, gate metal or fixed charge, and the layer was put at the interface by hand. The potentials have no explicit long-range electrostatics. PET-MAD's energies favour large dipoles more than r²SCAN's do, so it probably exaggerates differences between layers. The slab's free faces can set its gap. The melt's height is fixed by an assumed volume for each oxide, which the added thickness mostly repeats.", "note": "This is one small glass. Its step scatters from glass to glass by 0.6 to 1.2 V, depending on the layer, so only the mean of many is a prediction. A state's shares are as the DFT code divides it among the atoms, and another division would give other shares.", "zero_of_the_shifts": "The blank only adds HfO₂ to HfO₂, which should shift nothing, yet its vacuum step lies 0.26 ± 0.05 V from that of the stack with no layer, for an unknown cause. So the zero of these shifts is unsure by about that much, and those from the blank were mostly more negative than the measured ones. This layer's mean shift is negative from the blank and positive from the stack with no layer, so the calculation doesn't show which way it moves a threshold.", "threshold_shift_of_all_cells_V": {"mean": -0.052, "standard_error": 0.078, "cells": 125, "mean_from_the_stack_with_no_layer": 0.204}, "r2SCAN": {"vacuum_step_hafnia_less_silica_eV": -2.02, "slab_gap_eV": 2.573, "highest_filled_state_shares": {"O": 0.94, "Si": 0.03, "Hf": 0.01, "Sc": 0.02, "Mo": 0.0}, "lowest_empty_state_shares": {"O": 0.38, "Si": 0.01, "Hf": 0.0, "Sc": 0.03, "Mo": 0.57}, "threshold_shift_V": 0.603, "largest_force_left_eV_per_angstrom": 0.078, "dopants": {"Mo": {"effective_coordination_number": 4.11, "oxygen_bond_angstrom": 1.804, "share_of_its_oxygens_on_Si": 0.44, "share_of_its_oxygens_on_Hf": 0.11}, "Sc": {"effective_coordination_number": 5.39, "oxygen_bond_angstrom": 2.097, "share_of_its_oxygens_on_Si": 0.58, "share_of_its_oxygens_on_Hf": 0.38}}, "Si_O_Si_bridges": 40, "oxygens_on_one_Si": 16, "O_O_bonds": 0}, "structure_from_the_learned_potentials": {"cell_angstrom": [10.5, 10.5, 29.0], "elements": "O O O O O O Si O O O O O Si Si O O Si O O Si O O Si Si O O O Si O Si Si O O O O O Si O O O Si O O Si Si Si O Si Si Si Si Si O O Si Si O O O O O Si O O Si O O O O O O O Hf O Hf Hf O Hf Hf Hf O Hf O O O O O O O Hf Hf O Hf Hf O O O O Hf O O O Hf O O O O Hf O O O O O Hf O O O Hf Hf Hf O Hf O O O Hf Hf O O O O O O O O O O Hf Hf O O O Hf O O O Sc O O Sc O O Sc Mo O O Sc O Sc Sc Mo O O O O O O", "tags": "11011101000011110100001111110101011001101010001011111001111110011000000121112121222212212121211121221121211211122111211112222122112212222121112211111111111111111111111", "positions_angstrom": [[7.245, 3.422, 11.466], [6.899, 4.768, 18.226], [5.738, 10.232, 6.16], [0.953, 5.316, 15.994], [8.653, 7.04, 16.64], [4.087, 0.42, 10.675], [6.43, 6.566, 7.388], [10.408, 5.647, 13.24], [1.25, 0.537, 7.273], [0.655, 1.933, 5.153], [3.642, 8.702, 6.598], [6.142, 5.999, 8.91], [4.188, 1.425, 11.913], [4.824, 6.28, 9.781], [10.067, 1.223, 8.888], [4.042, 4.894, 10.079], [0.728, 7.141, 7.789], [2.222, 1.753, 9.327], [9.621, 7.134, 5.242], [8.644, 1.46, 8.127], [10.139, 5.967, 7.546], [3.02, 0.403, 5.48], [3.715, 4.331, 11.584], [9.606, 1.374, 12.553], [6.658, 7.33, 18.259], [9.594, 2.278, 11.233], [7.093, 9.617, 14.69], [8.211, 10.482, 15.465], [0.461, 9.756, 5.047], [4.562, 7.937, 12.136], [0.999, 1.764, 8.31], [3.368, 2.741, 11.484], [2.16, 6.698, 7.137], [1.092, 7.333, 9.388], [5.575, 9.179, 12.204], [4.944, 6.432, 6.674], [1.363, 0.512, 5.656], [8.045, 2.659, 9.112], [4.604, 7.322, 13.651], [7.773, 0.113, 7.901], [3.129, 0.384, 9.377], [8.379, 9.39, 5.731], [3.532, 0.943, 13.367], [7.14, 9.61, 6.788], [4.124, 10.233, 6.537], [3.674, 7.267, 7.309], [0.59, 0.757, 12.917], [10.28, 2.947, 6.137], [1.735, 8.355, 10.526], [4.178, 6.68, 15.073], [8.225, 2.938, 14.897], [8.534, 3.308, 10.54], [7.668, 5.526, 12.928], [0.056, 8.493, 7.194], [9.87, 8.713, 5.741], [1.902, 8.695, 15.583], [8.774, 10.483, 12.513], [0.59, 8.534, 11.636], [2.537, 5.158, 12.234], [9.162, 4.836, 10.673], [3.085, 8.092, 11.459], [9.252, 5.818, 6.19], [8.962, 2.128, 6.675], [5.31, 6.852, 11.188], [6.221, 3.219, 12.671], [9.746, 4.379, 5.546], [3.961, 7.389, 8.904], [6.796, 8.162, 7.451], [7.65, 5.815, 6.596], [4.055, 0.388, 8.031], [0.745, 3.134, 7.453], [2.13, 9.643, 9.591], [5.14, 6.737, 22.422], [10.4, 1.886, 18.173], [6.66, 8.381, 19.91], [1.616, 5.469, 17.864], [5.139, 2.853, 23.896], [8.573, 5.889, 18.445], [3.389, 4.149, 23.526], [1.515, 0.585, 18.349], [1.64, 2.854, 23.898], [6.891, 9.4, 23.523], [10.39, 0.37, 22.137], [6.889, 2.899, 21.941], [4.854, 9.459, 19.834], [5.142, 8.105, 23.894], [5.139, 0.045, 23.948], [8.762, 4.252, 15.594], [3.387, 2.898, 21.941], [5.025, 5.702, 18.316], [3.39, 9.4, 23.523], [8.691, 1.81, 20.216], [6.887, 4.149, 23.526], [10.363, 3.265, 19.78], [3.472, 4.354, 17.931], [6.798, 3.17, 14.174], [3.39, 0.371, 22.134], [1.893, 9.666, 14.293], [8.637, 6.735, 22.424], [10.393, 8.15, 21.937], [1.879, 9.513, 19.642], [1.675, 4.248, 19.681], [10.39, 9.397, 23.525], [1.571, 1.737, 20.192], [3.391, 5.622, 22.137], [10.032, 9.863, 18.701], [3.256, 6.87, 18.277], [1.639, 6.735, 22.421], [0.236, 7.21, 18.203], [5.049, 4.309, 12.543], [3.417, 1.398, 18.369], [8.64, 8.104, 23.895], [8.639, 0.046, 23.953], [5.317, 0.521, 18.606], [5.695, 1.709, 12.347], [8.119, 9.8, 16.979], [10.39, 2.897, 21.944], [8.564, 0.871, 18.396], [0.137, 8.296, 19.864], [3.373, 3.07, 19.688], [5.354, 9.755, 17.117], [5.141, 1.486, 22.423], [3.391, 8.148, 21.939], [1.639, 5.295, 23.949], [5.139, 5.295, 23.95], [6.845, 3.318, 19.825], [1.639, 1.485, 22.425], [8.641, 2.855, 23.898], [5.095, 6.914, 20.252], [6.81, 1.968, 18.271], [8.636, 5.295, 23.952], [6.888, 5.621, 22.136], [1.638, 7.014, 20.387], [6.893, 8.15, 21.938], [1.639, 8.104, 23.892], [6.892, 0.373, 22.136], [1.64, 0.045, 23.951], [3.331, 8.099, 19.848], [10.388, 4.149, 23.528], [0.551, 7.816, 15.249], [5.387, 6.605, 16.178], [8.66, 7.304, 20.076], [8.641, 1.487, 22.427], [10.387, 5.622, 22.138], [1.492, 9.472, 16.954], [10.194, 4.698, 18.252], [6.493, 8.35, 16.436], [1.674, 2.907, 13.919], [8.588, 4.395, 20.093], [7.457, 8.975, 12.674], [8.061, 1.571, 15.876], [2.002, 1.271, 15.955], [10.489, 9.092, 13.397], [8.958, 6.173, 12.063], [3.435, 5.299, 14.953], [3.214, 7.841, 15.726], [1.769, 4.941, 14.01], [5.05, 4.304, 19.893], [9.948, 8.669, 16.823], [9.647, 6.01, 15.148], [1.954, 1.21, 14.224], [7.249, 10.164, 19.381], [8.266, 7.558, 11.211], [8.931, 7.717, 13.599], [5.16, 1.808, 20.313], [9.248, 2.362, 13.774], [9.745, 10.117, 15.152]]}, "structure_after_r2SCAN": {"cell_angstrom": [10.5, 10.5, 29.0], "elements": "O O O O O O Si O O O O O Si Si O O Si O O Si O O Si Si O O O Si O Si Si O O O O O Si O O O Si O O Si Si Si O Si Si Si Si Si O O Si Si O O O O O Si O O Si O O O O O O O Hf O Hf Hf O Hf Hf Hf O Hf O O O O O O O Hf Hf O Hf Hf O O O O Hf O O O Hf O O O O Hf O O O O O Hf O O O Hf Hf Hf O Hf O O O Hf Hf O O O O O O O O O O Hf Hf O O O Hf O O O Sc O O Sc O O Sc Mo O O Sc O Sc Sc Mo O O O O O O", "tags": "11011101000011110100001111110101011001101010001011111001111110011000000121112121222212212121211121221121211211122111211112222122112212222121112211111111111111111111111", "positions_angstrom": [[7.002, 3.448, 11.361], [6.36, 4.952, 18.068], [5.738, 10.232, 6.16], [0.573, 5.506, 15.841], [8.182, 7.202, 16.431], [3.976, 0.486, 10.709], [6.43, 6.566, 7.388], [10.086, 5.805, 13.084], [1.25, 0.537, 7.273], [0.655, 1.933, 5.153], [3.642, 8.702, 6.598], [6.142, 5.999, 8.91], [3.968, 1.504, 11.941], [4.788, 6.258, 9.756], [10.06, 1.251, 8.908], [3.938, 4.9, 9.998], [0.728, 7.141, 7.789], [2.227, 1.773, 9.303], [9.621, 7.134, 5.242], [8.644, 1.46, 8.127], [10.139, 5.967, 7.546], [3.02, 0.403, 5.48], [3.478, 4.389, 11.488], [9.348, 1.516, 12.462], [6.207, 7.53, 18.097], [9.425, 2.464, 11.182], [6.736, 9.76, 14.492], [7.811, 10.628, 15.305], [0.461, 9.756, 5.047], [4.37, 7.95, 12.088], [0.999, 1.764, 8.31], [3.135, 2.799, 11.474], [2.16, 6.698, 7.137], [1.033, 7.335, 9.387], [5.319, 9.232, 12.09], [4.944, 6.432, 6.674], [1.363, 0.512, 5.656], [7.946, 2.661, 9.042], [4.434, 7.412, 13.634], [7.773, 0.113, 7.901], [3.106, 0.392, 9.361], [8.379, 9.39, 5.731], [3.266, 1.039, 13.379], [7.14, 9.61, 6.788], [4.124, 10.233, 6.537], [3.674, 7.267, 7.309], [0.317, 0.887, 12.847], [10.28, 2.947, 6.137], [1.6, 8.409, 10.496], [3.795, 6.741, 14.956], [7.933, 3.084, 14.814], [8.314, 3.402, 10.448], [7.352, 5.68, 12.728], [0.056, 8.493, 7.194], [9.87, 8.713, 5.741], [1.5, 8.808, 15.49], [8.525, 10.626, 12.342], [0.406, 8.673, 11.538], [2.263, 5.224, 12.062], [8.866, 4.956, 10.532], [2.881, 8.069, 11.47], [9.252, 5.818, 6.19], [8.962, 2.128, 6.675], [5.16, 6.853, 11.189], [5.979, 3.35, 12.591], [9.746, 4.379, 5.546], [3.961, 7.389, 8.904], [6.796, 8.162, 7.451], [7.65, 5.815, 6.596], [4.055, 0.388, 8.031], [0.745, 3.134, 7.453], [2.1, 9.653, 9.555], [4.584, 6.98, 22.247], [9.867, 2.085, 18.007], [6.126, 8.596, 19.727], [1.098, 5.668, 17.735], [4.583, 3.096, 23.72], [8.02, 6.087, 18.278], [2.833, 4.392, 23.35], [0.983, 0.772, 18.179], [1.084, 3.096, 23.723], [6.334, 9.643, 23.348], [9.834, 0.613, 21.962], [6.333, 3.142, 21.766], [4.311, 9.66, 19.606], [4.586, 8.348, 23.718], [4.583, 0.288, 23.772], [8.49, 4.39, 15.497], [2.831, 3.141, 21.765], [4.495, 5.899, 18.179], [2.833, 9.642, 23.348], [8.132, 2.025, 20.027], [6.331, 4.392, 23.35], [9.82, 3.472, 19.596], [2.951, 4.549, 17.792], [6.532, 3.393, 14.097], [2.833, 0.614, 21.958], [1.546, 9.805, 14.221], [8.081, 6.978, 22.248], [9.837, 8.392, 21.762], [1.334, 9.727, 19.509], [1.143, 4.443, 19.536], [9.834, 9.64, 23.349], [1.028, 1.948, 20.026], [2.834, 5.864, 21.961], [9.531, 10.068, 18.5], [2.723, 7.076, 18.119], [1.083, 6.978, 22.246], [-0.29, 7.41, 18.055], [4.798, 4.418, 12.459], [2.891, 1.581, 18.226], [8.084, 8.347, 23.719], [8.083, 0.289, 23.777], [4.785, 0.715, 18.389], [5.46, 1.817, 12.404], [7.651, 9.939, 16.808], [9.834, 3.14, 21.768], [8.032, 1.065, 18.191], [-0.407, 8.512, 19.694], [2.845, 3.265, 19.521], [4.9, 9.933, 16.911], [4.584, 1.729, 22.247], [2.834, 8.391, 21.763], [1.083, 5.538, 23.773], [4.583, 5.538, 23.775], [6.308, 3.498, 19.64], [1.083, 1.728, 22.25], [8.085, 3.097, 23.723], [4.556, 7.14, 20.074], [6.273, 2.158, 18.066], [8.08, 5.538, 23.776], [6.332, 5.864, 21.96], [1.089, 7.23, 20.218], [6.337, 8.392, 21.762], [1.083, 8.346, 23.717], [6.336, 0.616, 21.96], [1.084, 0.287, 23.775], [2.78, 8.319, 19.674], [9.832, 4.392, 23.352], [0.13, 7.98, 15.121], [4.914, 6.698, 16.145], [8.124, 7.512, 19.928], [8.085, 1.729, 22.251], [9.831, 5.864, 21.962], [1.096, 9.573, 16.864], [9.67, 4.909, 18.092], [6.037, 8.511, 16.228], [1.372, 3.017, 13.819], [8.043, 4.608, 19.918], [7.204, 9.11, 12.479], [7.688, 1.716, 15.78], [1.542, 1.394, 15.898], [10.186, 9.242, 13.253], [8.658, 6.313, 11.876], [3.079, 5.359, 14.764], [2.773, 7.888, 15.531], [1.411, 5.042, 13.81], [4.518, 4.502, 19.757], [9.482, 8.825, 16.655], [9.285, 6.172, 14.985], [1.646, 1.33, 14.165], [6.727, 10.366, 19.196], [8.026, 7.71, 11.001], [8.623, 7.873, 13.408], [4.637, 2.004, 20.132], [8.936, 2.461, 13.7], [9.349, 10.266, 15.02]]}, "run_times": ["melt and quench of 2 cells with the learned potential PET-MAD, 64 runs (167 atoms): 2,486 to 5,265 s each on 4 vCPUs (AMD EPYC, Intel Xeon).", "r²SCAN relaxation, 127 runs (167 atoms): 100 to 968 s each on 16 vCPUs (AMD EPYC, Intel Xeon).", "HSE06 single point, 4 runs (167 atoms): 435 to 449 s each on 16 vCPUs (AMD EPYC)."]}